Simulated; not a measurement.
{"material": "amorphous SiO₂/largely crystalline HfO₂ with an oxide layer of 50% Dy and 50% Ta", "family": "dipole layers between amorphous silica and largely crystalline hafnia", "design": {"dopant": "Ta", "codopant": "Dy", "share": 50}, "added_cations_1e14_per_cm2": {"Dy": 3.63, "Ta": 3.63}, "method": "Learned potentials made this structure. NEP89 quenched the two films, and PET-MAD relaxed them, and then, with every mass set to 25 u, melted the middle of the stack at 5000 K, held it at 3200 K for 4.5 ps, cooled it to 1400 K in 9 ps and then to 100 K, and relaxed it. r²SCAN in our DFT code at 500 eV (PAW, Γ point, dipole correction) then relaxed it for up to 12 steps, towards 0.12 eV/Å. Atoms tagged 0 stayed where the potentials put them, and those tagged 2 moved as one body. The undoped stacks' and crystalline oxides' values were calculated beforehand in our DFT code, with the same PAW files. A threshold shift is the vacuum step of a blank, which is the same stack with a layer of HfO₂, less this stack's. The learned potential is poor for open 4f shells, so it melted Y in place of Dy, and only the DFT relaxation tells the two apart. There Dy is trivalent, with its 4f electrons held in the core, so their levels are left out of the gap.", "check_against_measurements": "This method missed its check: for six elements, differences between mean shifts were 0.32 V off, where 0.25 was allowed and predicting no change gives 0.44. That supports a large change's direction, and not its size. The other quantities are unchecked. Measured with Dy alone, in other stacks: about −0.25 V from a 1 nm cap, of which an unknown share reached the interface (Van Elshocht et al., Journal of Vacuum Science and Technology B 27, 209, 2009).", "limits": "There is no silicon channel, gate metal or fixed charge, and the layer was put at the interface by hand. The potentials have no explicit long-range electrostatics. PET-MAD's energies favour large dipoles more than r²SCAN's do, so it probably exaggerates differences between layers. The slab's free faces can set its gap. The melt's height is fixed by an assumed volume for each oxide, which the added thickness mostly repeats.", "note": "This is one small glass. Its step scatters from glass to glass by 0.6 to 1.2 V, depending on the layer, so only the mean of many is a prediction. A state's shares are as our DFT code divides it among the atoms, and another division would give other shares.", "caution": "Some of these results are doubtful; see the notes after them.", "zero_of_the_shifts": "The blank only adds HfO₂ to HfO₂, which should shift nothing, yet its vacuum step lies 0.26 ± 0.05 V from that of the stack with no layer, for an unknown cause. So the zero of these shifts is unsure by about that much, and those from the blank were mostly more negative than the measured ones. This layer's mean shift is negative from the blank and positive from the stack with no layer, so the calculation doesn't show which way it moves a threshold.", "threshold_shift_of_all_cells_V": {"mean": -0.116, "standard_error": 0.074, "cells": 128, "mean_from_the_stack_with_no_layer": 0.149}, "r2SCAN": {"vacuum_step_hafnia_less_silica_eV": -0.954, "slab_gap_eV": 3.924, "highest_filled_state_shares": {"Si": 0.0, "O": 0.95, "Hf": 0.05, "Ta": 0.0, "Dy": 0.0}, "lowest_empty_state_shares": {"Si": 0.01, "O": 0.35, "Hf": 0.01, "Ta": 0.61, "Dy": 0.01}, "threshold_shift_V": -0.912, "largest_force_left_eV_per_angstrom": 0.073, "dopants": {"Dy": {"effective_coordination_number": 4.61, "oxygen_bond_angstrom": 2.233, "share_of_its_oxygens_on_Si": 0.56, "share_of_its_oxygens_on_Hf": 0.28}, "Ta": {"effective_coordination_number": 4.84, "oxygen_bond_angstrom": 1.925, "share_of_its_oxygens_on_Si": 0.44, "share_of_its_oxygens_on_Hf": 0.22}}, "Si_O_Si_bridges": 39, "oxygens_on_one_Si": 18, "O_O_bonds": 0}, "structure_from_the_learned_potentials": {"cell_angstrom": [10.5, 10.5, 30.0], "elements": "Si O O O O Si O Si O O O O O O O O Si O O O O Si Si O Si Si Si Si O O O O O O O O O Si O O O Si Si O O O Si O Si Si Si Si O O Si O O O O O O O Si Si O O Si Si O Si O O O O O O O Hf O O O O O O Hf Hf Hf Hf Hf Hf Hf O O Hf Hf Hf Hf Hf Hf Hf Hf Hf Hf O O O O O Hf O O O Hf O O Hf O O O O O O O O O O O O O Hf O O Hf O O O O O Hf O O O O O Ta O O Ta Dy O O O O Dy O O O O Ta O Ta O Dy O O O Dy O", "tags": "000001100110010111111111100010001000000110111110011101001001010011111110221112121112121112222121111112212212211121221112221222122211222211122112111111111111111111111111", "positions_angstrom": [[9.438, 1.567, 7.574], [3.667, 6.087, 7.733], [10.252, 8.343, 5.953], [7.912, 2.169, 7.727], [0.241, 3.894, 8.855], [2.953, 8.744, 13.07], [2.34, 0.086, 16.03], [0.986, 3.529, 7.482], [6.335, 0.138, 7.488], [7.856, 7.555, 10.692], [5.569, 0.85, 11.921], [3.45, 8.221, 9.257], [4.907, 9.695, 5.597], [0.701, 1.53, 11.502], [9.073, 8.654, 8.453], [1.559, 2.083, 14.275], [0.891, 7.076, 11.689], [6.645, 3.243, 11.097], [0.3, 7.027, 13.197], [7.101, 9.363, 13.087], [4.524, 9.227, 13.048], [6.235, 7.376, 10.884], [8.474, 6.097, 15.963], [2.072, 7.511, 16.928], [10.159, 4.974, 9.962], [6.342, 1.71, 7.844], [2.511, 9.424, 8.667], [1.383, 8.343, 6.157], [0.869, 5.642, 10.886], [2.467, 2.821, 7.604], [5.47, 8.047, 7.537], [5.261, 2.635, 7.027], [7.438, 4.136, 13.368], [9.355, 0.16, 6.793], [1.267, 4.969, 6.808], [10.402, 2.577, 6.718], [9.43, 6.233, 9.193], [3.481, 10.419, 6.008], [10.253, 1.352, 8.968], [1.724, 10.246, 9.81], [5.495, 6.583, 9.666], [2.72, 5.62, 6.487], [6.788, 9.285, 17.037], [9.059, 4.34, 11.01], [5.769, 1.673, 9.35], [5.892, 6.733, 12.293], [9.751, 0.999, 12.167], [7.583, 8.795, 6.208], [6.082, 9.27, 6.673], [5.476, 2.163, 10.841], [5.854, 9.758, 12.183], [9.163, 7.703, 9.758], [2.229, 6.995, 5.723], [9.537, 10.449, 10.908], [9.071, 9.065, 6.864], [2.196, 9.582, 5.438], [8.676, 2.14, 12.338], [1.453, 8.596, 7.763], [3.56, 4.339, 5.82], [5.764, 8.957, 10.787], [3.37, 10.364, 7.649], [2.346, 7.846, 11.849], [4.518, 7.212, 8.546], [3.714, 2.834, 6.507], [10.093, 6.297, 15.717], [5.696, 3.044, 16.831], [8.408, 0.897, 16.119], [7.969, 3.553, 11.955], [6.215, 5.384, 18.888], [0.394, 0.571, 10.184], [3.992, 2.638, 11.18], [3.457, 1.497, 5.577], [0.244, 9.817, 22.535], [3.748, 2.043, 22.744], [10.396, 8.034, 10.794], [8.907, 0.56, 20.448], [5.693, 0.607, 20.147], [7.247, 0.57, 24.124], [5.42, 3.806, 21.044], [7.243, 9.816, 22.537], [3.469, 5.763, 18.644], [8.79, 5.839, 20.291], [2.118, 3.31, 20.76], [5.495, 6.977, 24.555], [7.213, 4.457, 20.385], [3.746, 0.569, 24.123], [9.162, 2.079, 19.177], [7.193, 9.77, 20.461], [1.996, 7.268, 19.167], [1.995, 8.408, 23.02], [8.996, 3.161, 23.04], [8.994, 4.535, 24.509], [1.997, 1.72, 24.559], [9.151, 7.395, 19.028], [5.496, 8.407, 23.02], [0.334, 10.014, 20.378], [2.031, 2.051, 19.038], [5.562, 1.751, 18.423], [4.944, 4.845, 17.54], [3.625, 4.608, 20.415], [3.818, 9.951, 20.372], [7.245, 5.827, 24.134], [3.745, 5.828, 24.134], [7.442, 8.972, 18.532], [8.995, 6.976, 24.555], [5.494, 9.782, 24.487], [0.298, 8.636, 18.909], [1.993, 4.535, 24.508], [5.496, 3.159, 23.04], [5.74, 0.045, 17.251], [5.521, 8.686, 20.939], [0.388, 8.821, 15.054], [0.245, 5.826, 24.133], [7.557, 1.877, 15.15], [3.743, 4.567, 22.555], [0.246, 0.57, 24.123], [3.638, 0.726, 18.583], [5.269, 5.271, 15.555], [8.101, 1.26, 17.649], [0.244, 4.568, 22.553], [5.495, 4.535, 24.508], [7.246, 4.569, 22.554], [1.98, 8.592, 20.873], [0.246, 2.046, 22.744], [8.998, 9.78, 24.488], [1.994, 6.976, 24.553], [10.021, 0.868, 15.928], [3.746, 7.291, 22.738], [0.244, 7.29, 22.736], [8.996, 8.406, 23.02], [2.254, 2.828, 17.121], [9.043, 3.384, 20.901], [1.997, 3.159, 23.04], [8.996, 1.719, 24.562], [7.245, 7.29, 22.737], [7.247, 2.045, 22.745], [2.099, 0.611, 20.604], [7.176, 2.812, 19.267], [0.164, 4.811, 20.378], [5.498, 1.72, 24.562], [1.996, 9.782, 24.488], [1.968, 5.877, 20.695], [8.931, 8.543, 20.822], [3.741, 9.816, 22.535], [0.93, 0.162, 14.892], [7.943, 9.79, 15.956], [0.368, 0.891, 18.822], [6.492, 3.49, 14.99], [3.776, 9.365, 16.989], [0.277, 6.151, 18.815], [7.787, 4.657, 15.968], [0.258, 3.377, 19.006], [4.136, 3.278, 18.879], [3.454, 1.744, 13.005], [5.717, 8.254, 16.351], [4.957, 2.784, 14.144], [3.599, 8.579, 18.931], [1.99, 5.21, 15.119], [1.289, 6.996, 15.322], [9.886, 0.086, 13.463], [1.36, 3.463, 15.646], [7.807, 6.995, 14.751], [5.618, 7.089, 14.375], [2.985, 7.806, 14.412], [10.194, 3.549, 16.113], [8.261, 6.85, 17.365], [9.0, 8.484, 13.686], [2.195, 10.174, 13.267]]}, "structure_after_r2SCAN": {"cell_angstrom": [10.5, 10.5, 30.0], "elements": "Si O O O O Si O Si O O O O O O O O Si O O O O Si Si O Si Si Si Si O O O O O O O O O Si O O O Si Si O O O Si O Si Si Si Si O O Si O O O O O O O Si Si O O Si Si O Si O O O O O O O Hf O O O O O O Hf Hf Hf Hf Hf Hf Hf O O Hf Hf Hf Hf Hf Hf Hf Hf Hf Hf O O O O O Hf O O O Hf O O Hf O O O O O O O O O O O O O Hf O O Hf O O O O O Hf O O O O O Ta O O Ta Dy O O O O Dy O O O O Ta O Ta O Dy O O O Dy O", "tags": "000001100110010111111111100010001000000110111110011101001001010011111110221112121112121112222121111112212212211121221112221222122211222211122112111111111111111111111111", "positions_angstrom": [[9.438, 1.567, 7.574], [3.667, 6.087, 7.733], [10.252, 8.343, 5.953], [7.912, 2.169, 7.727], [0.241, 3.894, 8.855], [2.994, 8.794, 13.023], [2.444, 0.176, 15.953], [0.986, 3.529, 7.482], [6.335, 0.138, 7.488], [7.868, 7.566, 10.684], [5.641, 0.904, 11.901], [3.45, 8.221, 9.257], [4.907, 9.695, 5.597], [0.683, 1.577, 11.477], [9.073, 8.654, 8.453], [1.629, 2.148, 14.231], [0.93, 7.115, 11.663], [6.66, 3.32, 11.077], [0.347, 7.097, 13.173], [7.159, 9.415, 13.044], [4.56, 9.304, 13.002], [6.247, 7.413, 10.874], [8.53, 6.193, 15.945], [2.118, 7.614, 16.913], [10.185, 4.99, 9.961], [6.342, 1.71, 7.844], [2.511, 9.424, 8.667], [1.383, 8.343, 6.157], [0.901, 5.672, 10.87], [2.467, 2.821, 7.604], [5.47, 8.047, 7.537], [5.261, 2.635, 7.027], [7.492, 4.2, 13.357], [9.355, 0.16, 6.793], [1.267, 4.969, 6.808], [10.402, 2.577, 6.718], [9.43, 6.233, 9.193], [3.481, 10.419, 6.008], [10.253, 1.352, 8.968], [1.728, 10.255, 9.808], [5.501, 6.601, 9.669], [2.72, 5.62, 6.487], [6.847, 9.382, 17.021], [9.102, 4.367, 11.023], [5.786, 1.699, 9.352], [5.891, 6.798, 12.291], [9.747, 1.035, 12.15], [7.583, 8.795, 6.208], [6.082, 9.27, 6.673], [5.51, 2.217, 10.834], [5.908, 9.808, 12.148], [9.174, 7.704, 9.754], [2.229, 6.995, 5.723], [9.547, 10.449, 10.919], [9.071, 9.065, 6.864], [2.196, 9.582, 5.438], [8.645, 2.152, 12.297], [1.453, 8.596, 7.763], [3.56, 4.339, 5.82], [5.801, 9.001, 10.755], [3.37, 10.364, 7.649], [2.387, 7.885, 11.807], [4.518, 7.212, 8.546], [3.714, 2.834, 6.507], [10.144, 6.395, 15.691], [5.783, 3.135, 16.834], [8.5, 0.979, 16.108], [7.989, 3.595, 11.944], [6.254, 5.461, 18.877], [0.398, 0.582, 10.187], [4.023, 2.67, 11.194], [3.457, 1.497, 5.577], [0.28, 9.914, 22.522], [3.784, 2.14, 22.73], [10.421, 8.05, 10.762], [8.943, 0.642, 20.434], [5.739, 0.689, 20.127], [7.283, 0.667, 24.111], [5.456, 3.877, 21.024], [7.278, 9.913, 22.524], [3.513, 5.858, 18.63], [8.827, 5.917, 20.256], [2.167, 3.403, 20.741], [5.53, 7.074, 24.542], [7.249, 4.538, 20.371], [3.782, 0.666, 24.109], [9.206, 2.162, 19.176], [7.233, 9.851, 20.45], [2.043, 7.353, 19.158], [2.031, 8.505, 23.006], [9.032, 3.258, 23.026], [9.029, 4.632, 24.496], [2.032, 1.817, 24.546], [9.196, 7.481, 19.011], [5.531, 8.504, 23.006], [0.375, 10.097, 20.364], [2.064, 2.138, 19.027], [5.598, 1.848, 18.417], [4.986, 4.932, 17.53], [3.669, 4.701, 20.401], [3.862, 10.042, 20.36], [7.28, 5.924, 24.121], [3.78, 5.924, 24.12], [7.492, 9.07, 18.516], [9.03, 7.073, 24.542], [5.53, 9.878, 24.473], [0.334, 8.727, 18.894], [2.029, 4.632, 24.495], [5.532, 3.256, 23.027], [5.804, 0.145, 17.24], [5.559, 8.769, 20.924], [0.449, 8.9, 15.037], [0.28, 5.923, 24.119], [7.651, 1.958, 15.136], [3.779, 4.664, 22.541], [0.282, 0.667, 24.11], [3.682, 0.807, 18.558], [5.338, 5.333, 15.532], [8.186, 1.355, 17.63], [0.28, 4.665, 22.54], [5.531, 4.632, 24.495], [7.281, 4.666, 22.54], [2.016, 8.684, 20.86], [0.281, 2.142, 22.731], [9.034, 9.877, 24.474], [2.03, 7.073, 24.54], [10.113, 0.945, 15.914], [3.781, 7.388, 22.725], [0.28, 7.387, 22.723], [9.031, 8.503, 23.007], [2.293, 2.905, 17.102], [9.085, 3.476, 20.887], [2.033, 3.256, 23.026], [9.032, 1.816, 24.548], [7.281, 7.387, 22.724], [7.283, 2.142, 22.732], [2.143, 0.703, 20.586], [7.22, 2.889, 19.265], [0.205, 4.9, 20.362], [5.534, 1.816, 24.549], [2.032, 9.879, 24.475], [2.013, 5.968, 20.686], [8.964, 8.622, 20.805], [3.776, 9.912, 22.522], [1.005, 0.233, 14.85], [8.009, 9.88, 15.942], [0.411, 0.977, 18.817], [6.572, 3.559, 14.997], [3.845, 9.478, 16.996], [0.322, 6.24, 18.807], [7.862, 4.742, 15.953], [0.301, 3.468, 18.989], [4.182, 3.376, 18.853], [3.553, 1.773, 13.027], [5.768, 8.359, 16.333], [5.037, 2.83, 14.152], [3.641, 8.672, 18.926], [2.058, 5.3, 15.141], [1.355, 7.085, 15.309], [9.919, 0.162, 13.465], [1.438, 3.535, 15.603], [7.842, 7.076, 14.732], [5.655, 7.159, 14.378], [3.034, 7.86, 14.363], [10.27, 3.638, 16.036], [8.305, 6.956, 17.337], [9.063, 8.546, 13.684], [2.219, 10.214, 13.212]]}, "notes_on_the_results": {"known_limit": "Where our DFT code holds a lanthanide's 4f shell in the core, it uses pslibrary's PAW files with an added f projector. That projector was set by agreement with VASP, so a repeat in VASP isn't wholly independent. "}, "run_times": ["melt and quench of 2 cells with the learned potential PET-MAD, 64 runs (168 atoms): 2,017 to 6,355 s each on 4 vCPUs (AMD EPYC, Intel Xeon).", "r²SCAN relaxation in our DFT code, 128 runs (168 atoms): 111 to 1,017 s each on 16 vCPUs (AMD EPYC, Intel Xeon).", "HSE06 single point in our DFT code, 4 runs (168 atoms): 610 to 1,222 s each on 16 vCPUs (AMD EPYC, Intel Xeon)."]}